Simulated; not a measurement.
{"formula": "Ba3CaBi2O9", "space_group": "P-3m1", "property": "Bader charges", "method": {"name": "r²SCAN, with Bader's analysis of the density", "program": "our DFT code", "known_error": "In our tests on over 100 crystals, our DFT code's and VASP's mean charges of an element differed by 0.01 e in the median, and by about 0.3 e at most, in perchlorates, where our DFT code's match a calculation with all the electrons."}, "notes": ["A Bader charge is not an oxidation state: in a salt it's usually smaller, and in an alloy it also counts how the atoms share the space.", "Our own script averages the atoms' charges, and gives any maximum of the density on a bond between two like atoms of a non-metal or metalloid to those atoms.", "The values leave out spin–orbit coupling."], "caution": "The crystal's structure or ground state is in some doubt; see the notes after the results.", "values": {"mean_charges_e": {"Ba": 1.61, "Ca": 1.57, "Bi": 2.58, "O": -1.28}, "mean_basin_volumes_Å3": {"Ba": 23.9, "Ca": 10.6, "Bi": 12.1, "O": 14.6}}, "structure": {"cell": {"a": 6.065, "c": 7.454}, "sites": [["Ba", "1a", 0, 0, 0], ["Ba", "2d", "1/3", "2/3", 0.3392], ["Ca", "1b", 0, 0, 0.5], ["Bi", "2d", "1/3", "2/3", 0.8301], ["O", "3e", 0.5, 0, 0], ["O", "6i", 0.1716, 0.8284, 0.6794]], "relaxed_in": "r²SCAN", "starting_structure": "a calculated one from the Alexandria database"}, "ground_state": {"method": "r²SCAN", "program": "our DFT code", "energy_above_hull_meV_per_atom": 7, "magnetic_order": "none"}, "notes_on_the_results": {"notes": ["The remaining notes are on the crystal's structure and ground state.", "The crystal lies 7 meV per atom above another structure of this formula, one from the Materials Project in space group Immm.", "At its size, the gap in r²SCAN is typically 20 to 40% too narrow, by our tests, and can be under half the real one."]}, "run_times": {"this_property": ["Our DFT code, r²SCAN single point with Bader charges (15 atoms, 144 k-points): 20 s on 4 vCPUs (AMD EPYC)."]}}